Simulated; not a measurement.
{"formula": "Sc2HfCo3", "space_group": "P-3m1", "property": "relaxed structure and formation energy", "method": {"name": "r²SCAN", "program": "dft", "known_error": "On magnetic metals in our tests, it missed measured formation enthalpies by 0.08 eV per atom and volumes by 2% on average. Its competing phases and elements may have used any of our builds. Put on one zero, their energies agreed within 0.13 meV per atom in nine of ten, but about one magnetic run in fifty ended in another state."}, "notes": ["A learned potential took the relaxation's first steps, and DFT finished it. No distortion of lower symmetry was looked for, except any that an order of spins or orbitals brings, so the crystal may be unstable against one.", "The values with spin–orbit coupling rest on a further run, with no atom moved and the spins started along c. All the others leave it out.", "The hull is built from a list of measured and predicted phases of these elements, in the same method. Most of those were relaxed by a learned potential and then loosely by DFT, which in a few left the potential's cell as it was.", "In our tests the cohesive energies of 22 transition metals missed by 0.4 eV per atom on average, and a compound carries its elements' errors in proportion.", "The states at the Fermi level are averaged over about 0.1 eV.", "A label such as Sc1 counts that element's sites, in the structure's order.", "The formation energy is relative to hcp Sc (ferromagnetic in r²SCAN, unlike the real metal; the moments lower that metal by about 40 meV per Sc atom), hcp Hf and ferromagnetic fcc Co (lower in r²SCAN than its usual form).", "r²SCAN puts the magnetic metals Cr, Fe and Co too low in energy beside many of their compounds, so one that has been made can seem unstable, most of all where that element is among its competing phases. In our tests, the formation energies of CoSb, Co₂P, Zr₂Co, HfCo₂, FeGe, FeSi and Cr₃Si lay about 0.1 to 0.2 eV per atom above measured ones, but those of Pt's alloys with Cr or Fe (CrPt₃, FePt, FePt₃ and Fe₃Pt) lay about as far below.", "r²SCAN can give a metal moments that are too large, or that the real one lacks, and can choose the wrong order."], "caution": "Some of these results are doubtful; see the notes after them.", "values": {"formation_energy_eV_per_atom": -0.358, "energy_above_hull_meV_per_atom": 1, "cohesive_energy_eV_per_atom": 5.12, "band_gap_eV": 0.0, "states_at_fermi_level_per_eV_per_atom": 0.37, "unenhanced_sommerfeld_coefficient_mJ_per_K2_per_mol_of_atoms": 0.88, "density_g_per_cm3": 7.92, "volume_Å3_per_atom": 15.55, "magnetic_order": "ferromagnetic", "kind_of_order_is_decided_in_this_method": true, "net_moment_μB_per_formula_unit": 1.32, "formation_energy_with_spin_orbit_eV_per_atom": -0.362, "band_gap_with_spin_orbit_eV": 0.0, "states_at_fermi_level_with_spin_orbit_per_eV_per_atom": 0.36, "dimensions_of_bonding": 3, "is_polar": false, "nearest_neighbours_Å": {"Hf–Co": 2.68, "Sc–Co": 2.69}, "neighbours": {"Sc1": "8 Co (6 at 2.74 and 2 at 2.76 Å) and 6 Sc at 3.13 Å", "Sc2": "8 Co (2 at 2.69 and 6 at 2.72 Å) and 6 Hf at 3.15 Å", "Sc3": "8 Co (3 at 2.70, 1 at 2.73 and 4 at 2.75 Å), 3 Sc at 3.13 Å and 3 Hf at 3.16 Å", "Hf": "8 Co at 2.68 to 2.74 Å and 6 Sc (3 at 3.15 and 3 at 3.16 Å)", "Co1": "5 Sc (1 at 2.69, 3 at 2.75 and 1 at 2.76 Å), 3 Hf at 2.71 Å and 6 Co (3 at 3.12 and 3 at 3.14 Å)", "Co2": "4 Sc (3 at 2.72 and 1 at 2.75 Å), 4 Hf (3 at 2.73 and 1 at 2.74 Å) and 6 Co (3 at 3.12 and 3 at 3.15 Å)", "Co3": "1 Hf at 2.68 Å, 7 Sc (3 at 2.70, 1 at 2.73 and 3 at 2.74 Å) and 6 Co (3 at 3.14 and 3 at 3.19 Å)"}, "lowest_mixture_of_other_formulas": [{"formula": "Sc3HfCo4", "space_group": "Pmmm", "share_of_atoms": 0.667, "formation_energy_eV_per_atom": -0.345, "structure_is_from": "Alexandria"}, {"formula": "ScHfCo2", "space_group": "P4/mmm", "share_of_atoms": 0.333, "formation_energy_eV_per_atom": -0.387, "structure_is_from": "Alexandria"}], "energy_above_that_mixture_meV_per_atom": 1}, "structure": {"cell": {"a": 4.446, "c": 10.9}, "sites": [["Sc", "1a", 0, 0, 0], ["Sc", "1b", 0, 0, 0.5], ["Sc", "2d", "1/3", "2/3", 0.1639], ["Hf", "2d", "1/3", "2/3", 0.6676], ["Co", "2c", 0, 0, 0.2536], ["Co", "2d", "1/3", "2/3", 0.4166], ["Co", "2d", "1/3", "2/3", 0.9131]], "relaxed_in": "r²SCAN", "before_relaxation": {"source": "a calculated one from the Alexandria database", "space_group": "P-3m1", "cell": {"a": 4.434, "c": 10.868}, "sites": [["Sc", "1a", 0, 0, 0], ["Sc", "1b", 0, 0, 0.5], ["Sc", "2d", "1/3", "2/3", 0.1634], ["Hf", "2d", "1/3", "2/3", 0.6679], ["Co", "2c", 0, 0, 0.2537], ["Co", "2d", "1/3", "2/3", 0.4162], ["Co", "2d", "1/3", "2/3", 0.9125]]}}, "notes_on_the_results": {"notes": ["Another structure of this formula, one from OQMD in space group P4/mmm, lies 1 meV per atom below the crystal, which counts as a tie, and has nearly the same volume."]}, "run_times": {"relaxation_and_ground_state": ["The learned potential PET-OMat, first guess at the structure, which DFT may not use (12 atoms): 9 s on 4 vCPUs (Intel Xeon).", "r²SCAN single point, 2 runs (12 atoms, spin-polarised): 63 s (75 k-points) and 1.9 min (243 k-points, light settings) on 4 vCPUs (Intel Xeon).", "r²SCAN single point (12 atoms, 243 k-points, spin-polarised, light settings): 3.2 min on 16 vCPUs (Intel Xeon).", "r²SCAN relaxation, 3 runs (spin-polarised): from 19 s (12 atoms, 243 k-points, 5 steps) to 3.2 min (24 atoms, 240 k-points, 4 steps) on 16 vCPUs (Intel Xeon), summing to 5.2 min.", "r²SCAN single point, 9 runs (12 atoms, light settings): from 24 s (243 k-points) to 2.0 min (243 k-points, spin-polarised) on 4 vCPUs (Intel Xeon), summing to 9.5 min.", "r²SCAN single point, 27 runs (spin-polarised): from 8 s (12 atoms, 400 k-points, light settings) to 3.9 min (24 atoms, 200 k-points, light settings) on 16 vCPUs, summing to 37 min.", "r²SCAN single point, with its SCF unconverged (12 atoms, 243 k-points, spin-polarised, light settings): 11 min on 4 vCPUs (Intel Xeon).", "r²SCAN single point with band energies (12 atoms, 605 k-points, bands at 139 k-points, spin-polarised): 82 s on 16 vCPUs (Intel Xeon).", "r²SCAN single point with density of states (12 atoms, 144 k-points, 1,152-point k-mesh for the density of states, spin-polarised): 21 s on 16 vCPUs (Intel Xeon).", "r²SCAN+SOC single point with density of states (12 atoms, 144 k-points, 1,152-point k-mesh for the density of states): 80 s on 16 vCPUs (Intel Xeon).", "Together these used 14 vCPU-hours."]}}